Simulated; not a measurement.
{"formula": "Zr2As2TeS", "space_group": "Imm2", "property": "Bader charges", "method": {"name": "r²SCAN, with Bader's analysis of the density", "program": "our DFT code", "known_error": "In our tests on over 100 crystals, our DFT code's and VASP's mean charges of an element differed by 0.01 e in the median, and by about 0.3 e at most, in perchlorates, where our DFT code's match a calculation with all the electrons."}, "notes": ["A Bader charge is not an oxidation state: in a salt it's usually smaller, and in an alloy it also counts how the atoms share the space.", "Our own script averages the atoms' charges, and gives any maximum of the density on a bond between two like atoms of a non-metal or metalloid to those atoms.", "Electrons between the atoms, as in an electride, count as an atom's unless the density has a maximum there.", "The values leave out spin–orbit coupling."], "caution": "The crystal's structure or ground state is in some doubt; see the notes after the results.", "values": {"mean_charges_e": {"Zr": 1.77, "As": -0.84, "Te": -0.74, "S": -1.12}, "mean_basin_volumes_Å3": {"Zr": 13.8, "As": 23.9, "Te": 28.4, "S": 24.3}}, "structure": {"cell": {"a": 3.683, "b": 5.32, "c": 13.068}, "sites": [["Zr", "2a", 0, 0, 0], ["Zr", "2a", 0, 0, 0.2559], ["As", "4d", 0, 0.2387, 0.625], ["Te", "2b", 0, 0.5, 0.3323], ["S", "2b", 0, 0.5, 0.9081]], "relaxed_in": "r²SCAN", "starting_structure": "a calculated one from the Open Quantum Materials Database"}, "ground_state": {"method": "r²SCAN", "program": "our DFT code", "energy_above_hull_meV_per_atom": 90, "magnetic_order": "none"}, "notes_on_the_results": {"notes": ["The remaining notes are on the crystal's structure and ground state.", "The ground state's bands, in r²SCAN, touch or overlap only slightly, and that functional can close a real gap."]}, "run_times": {"this_property": ["Our DFT code, r²SCAN single point with Bader charges (6 atoms, 800 k-points): 33 s on 4 vCPUs (AMD EPYC)."]}}